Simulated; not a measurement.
{"formula": "ZrNbO4F", "space_group": "P222_1", "property": "orbital make-up of the electronic states", "method": {"name": "r²SCAN, with Löwdin's projections of the states", "program": "our DFT code", "known_error": "In our tests on 61 crystals, our DFT code and VASP agreed within 0.05 eV on a centre and 1 point on a share nine times in ten, but another choice of orbitals often changes a share by 10 to 60% of itself, and typically moves a centre by 0.1 eV, or by 0.3 for an early metal's d and 0.7 for a metal's p."}, "notes": ["Our DFT code projects the states on free atoms' orbitals, made orthogonal by Löwdin's method, and our own script averages over energy, so counts and shares are approximate.", "A shell's centre is the mean energy of the middle 80% of its filled states, over all its element's atoms, and its marks are the means around their 10% and 90% points. Its count includes its share of the bonds, so a formally empty shell has one too.", "What a shell has below the lowest energy that is counted, as in the 2s bands of N, O and F, is left out, so its count can be short.", "Energies are from the valence-band top, and states are counted down to −12 eV. A shell may have gaps between its marks, so its centre is a mean and needn't be a level. Weight in a distant band can pull a mark far out, and the centre too.", "The shares of the highest filled and the lowest empty state are means over any states that are degenerate with them. Those within 0.3 eV can differ, since a flatter band nearby can outweigh that state.", "The rest of the states lies in shells that aren't named, such as most elements' outer s, or in no orbital, as between the atoms. Most metals' empty p shells aren't projected on, so their neighbours' counts and shares take in part of that weight.", "The remaining notes are on the crystal's structure and ground state.", "In a wide-gap oxide of Ti, V, Nb, Ta, Mo or W, the gap in r²SCAN is typically 0 to 15% below the measured edge of absorption, by our tests."], "structure": {"cell": {"a": 4.147, "b": 6.215, "c": 7.241}, "sites": [["Zr", "2c", 0, 0.4548, 0.25], ["Nb", "2a", 0.9051, 0, 0], ["O", "2a", 0.4809, 0, 0], ["O", "2c", 0, 0.1103, 0.25], ["O", "4e", 0.0151, 0.3097, 0.5554], ["F", "2d", 0.5, 0.4361, 0.25]], "relaxed_in": "r²SCAN", "starting_structure": "a calculated one, made by putting other elements into a structure from the Materials Project or the Crystallography Open Database and relaxing it with the learned potential PET-OMat"}, "values": {"filled_shells": {"Zr 4d": {"electrons_per_atom": 1.6, "centre_eV": -3.8, "lower_mark_eV": -5.9, "upper_mark_eV": -1.4}, "Nb 4d": {"electrons_per_atom": 2.5, "centre_eV": -3.49, "lower_mark_eV": -5.1, "upper_mark_eV": -1.6}, "O 2p": {"electrons_per_atom": 4.8, "centre_eV": -2.26, "lower_mark_eV": -4.6, "upper_mark_eV": -0.6}, "F 2p": {"electrons_per_atom": 5.5, "centre_eV": -4.91, "lower_mark_eV": -6.3, "upper_mark_eV": -3.8}}, "shares_within_0.3_eV_of_the_valence_band_top_percent": {"O 2p": 95, "Zr 4d": 1, "Nb 4d": 1, "F 2p": 1, "the rest": 1}, "shares_within_0.3_eV_of_the_conduction_band_bottom_percent": {"Nb 4d": 66, "Zr 4d": 19, "O 2p": 11, "the rest": 4}, "shares_of_the_highest_filled_state_percent": {"O 2p": 97, "Zr 4d": 1, "Nb 4d": 1, "the rest": 1}, "shares_of_the_lowest_empty_state_percent": {"Nb 4d": 74, "Zr 4d": 17, "O 2p": 6, "the rest": 4}}, "ground_state": {"method": "r²SCAN", "program": "our DFT code", "energy_above_hull_meV_per_atom": 37, "magnetic_order": "none"}, "run_times": {"this_property": ["Our DFT code, r²SCAN single point with density of states (14 atoms, 96 k-points, 1,008-point k-mesh for the density of states): 27 s on 16 vCPUs (AMD EPYC)."]}}